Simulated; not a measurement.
{"formula": "La2Zn", "space_group": "Pnma", "property": "plasma frequency and Fermi velocity", "method": {"name": "r²SCAN", "program": "The DFT code and BoltzTraP2 26.3.1", "known_error": "In our tests on 28 metals, its plasma frequencies missed the measured ones by 13% in the median and were mostly too high, most of all in the magnets Fe and FeSn, at 1.7 and 2.6 times the measured."}, "notes": ["BoltzTraP2 interpolated the bands from 712 irreducible k-points. The sums over the Fermi surface are at 300 K, without spin–orbit coupling. The plasma frequency is Drude's, unscreened. All electrons are taken to have one mean free path λ, which isn't calculated. Correlations that make electrons heavier are left out."], "values": {"plasma_frequency_eV": 1.7, "rms_fermi_velocity_1e5_m_per_s": 2.3, "resistivity_times_mean_free_path_1e-16_ohm_m2": 42.2, "lowest_plasma_frequency_eV": 1.63, "highest_plasma_frequency_eV": 1.79, "resistivity_times_mean_free_path_along_best_axis_1e-16_ohm_m2": 39.2, "resistivity_times_mean_free_path_along_worst_axis_1e-16_ohm_m2": 44.6}, "structure": {"cell": {"a": 6.88, "b": 5.287, "c": 9.724}, "sites": [["La", "4c", 0.0053, 0.25, 0.1875], ["La", "4c", 0.1906, 0.25, 0.5793], ["Zn", "4c", 0.2306, 0.25, 0.8986]], "relaxed_in": "r²SCAN", "starting_structure": "a calculated one from the Alexandria database"}, "ground_state": {"method": "r²SCAN", "program": "dft", "energy_above_hull_meV_per_atom": 0, "magnetic_order": "none"}, "notes_on_the_results": {"notes": ["The plasma frequency is 1.79 eV along a, 1.69 along b and 1.63 along c, with a root mean square of 1.70. On their own k-mesh, these sums have 0.62 states per eV and atom at the Fermi level.", "The resistivity times λ is 39.2 × 10⁻¹⁶ Ω m² along a, 43.4 along c and 44.6 along b, with a harmonic mean of 42.2."]}, "run_times": {"this_property": ["r²SCAN single point with band energies, 7 runs (12 atoms, 120 k-points): from 15 s (bands at 320 k-points) to 94 s (bands at 712 k-points) on 16 vCPUs, summing to 4.1 min.", "BoltzTraP2, band interpolation and Boltzmann transport, 4 runs (12 atoms, 12 bands): from 2 s (108 irreducible k-points) to 5 s (712 irreducible k-points) on 4 vCPUs (Intel Xeon), summing to 14 s.", "Together these used 67 vCPU-minutes."]}}